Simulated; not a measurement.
{"formula": "CrN", "space_group": "Pmmn", "property": "relaxed structure and formation energy", "method": {"name": "r²SCAN", "program": "dft", "known_error": "On magnetic metals in our tests, it missed measured formation enthalpies by 0.08 eV per atom and volumes by 2% on average. Its competing phases and elements may have used any of our builds. Put on one zero, their energies agreed within 0.13 meV per atom in nine of ten, but about one magnetic run in fifty ended in another state."}, "notes": ["A learned potential took the relaxation's first steps, and DFT finished it. No distortion of lower symmetry was looked for, except any that an order of spins or orbitals brings, so the crystal may be unstable against one.", "The hull is built from a list of measured and predicted phases of these elements, in the same method. Most of those were relaxed by a learned potential and then loosely by DFT, which in a few left the potential's cell as it was.", "In our tests the cohesive energies of 22 transition metals missed by 0.4 eV per atom on average, and a compound carries its elements' errors in proportion.", "The states at the Fermi level are averaged over about 0.1 eV.", "A label such as Cr1 counts that element's sites, in the structure's order.", "The formation energy is relative to antiferromagnetic bcc Cr and N₂ molecules.", "r²SCAN can give a metal moments that are too large, or that the real one lacks, and can choose the wrong order."], "structure": {"origin_choice": 2, "cell": {"a": 3.1, "b": 9.726, "c": 4.464}, "sites": [["Cr", "2a", 0.25, 0.25, 0.0903], ["Cr", "4e", 0.25, 0.6046, 0.4447], ["N", "2b", 0.25, 0.75, 0.1645], ["N", "4e", 0.25, 0.0868, 0.3168]], "relaxed_in": "r²SCAN", "before_relaxation": {"source": "a calculated one from the Alexandria database", "space_group": "Pmmn", "origin_choice": 2, "cell": {"a": 3.12, "b": 9.298, "c": 4.499}, "sites": [["Cr", "2a", 0.25, 0.25, 0.056], ["Cr", "4e", 0.25, 0.6039, 0.4838], ["N", "2b", 0.25, 0.75, 0.1988], ["N", "4e", 0.25, 0.0826, 0.293]]}}, "values": {"formation_energy_eV_per_atom": -0.578, "energy_above_hull_meV_per_atom": 284, "cohesive_energy_eV_per_atom": 4.72, "band_gap_eV": 0.0, "states_at_fermi_level_per_eV_per_atom": 0.39, "unenhanced_sommerfeld_coefficient_mJ_per_K2_per_mol_of_atoms": 0.91, "density_g_per_cm3": 4.88, "volume_Å3_per_atom": 11.22, "magnetic_order": "antiferromagnetic", "kind_of_order_is_decided_in_this_method": true, "net_moment_μB_per_formula_unit": 0.0, "dimensions_of_bonding": 3, "is_polar": false, "nearest_neighbours_Å": {"Cr–N": 1.88}, "neighbours": {"Cr1": "4 N (2 at 1.88 and 2 at 1.92 Å) and 4 Cr at 2.95 Å [CrN₄ tetrahedron, angles 107 to 115°]", "Cr2": "4 N (3 at 1.89 and 1 at 1.95 Å) and 5 Cr (2 at 2.60, 1 at 2.83 and 2 at 2.95 Å)", "N1": "4 Cr (2 at 1.89 and 2 at 1.92 Å)", "N2": "4 Cr (1 at 1.88, 2 at 1.89 and 1 at 1.95 Å)"}, "lowest_mixture_of_other_formulas": [{"formula": "Cr3N4", "space_group": "Fd-3m", "share_of_atoms": 0.583, "formation_energy_eV_per_atom": -0.506, "structure_is_from": "the Materials Project"}, {"formula": "Cr3N2", "space_group": "I4/mmm", "share_of_atoms": 0.417, "formation_energy_eV_per_atom": -0.607, "structure_is_from": "the Materials Project"}], "energy_above_that_mixture_meV_per_atom": -31}, "measured": ["Measured on CrN (NaCl type, Fm-3m): cohesive energy 5.14 eV per atom.", "Measured on CrN (cubic, Fm-3m): density 6.14 g/cm³ (theoretical density).", "Measured on CrN (B1, Fm-3m): density 6.1 g/cm³ (X-ray density).", "Measured on CrN (fcc, Fm-3m): density 6.14 g/cm³.", "Measured on CrN (Fm-3m): formation enthalpy -29.8 kcal/mol (298 K).", "Measured on CrN (Fm-3m): formation enthalpy -117 kJ/mol (298 K).", "Measured on CrN (Fm-3m): volume 8.92 Å³/atom (diffraction)."], "notes_on_the_results": {"notes": ["Through its 4 N, Cr1 shares corners with 12 Cr (Cr–N–Cr 103 to 165°). Through its 4 N, Cr2 shares edges with 2 Cr, and corners with 8 Cr (Cr–N–Cr 97 to 165°).", "The crystal lies 284 meV per atom above another structure of this formula, a measured one (COD 9016422) in space group Fm-3m. That structure has a formation energy of −0.862 eV per atom and 8.9 Å³ per atom, and is listed with 2 atoms in its primitive cell. On its own mesh of k-points, that structure's gap is 0.3 eV in r²SCAN (a full calculation may find another magnetic order, and a gap that differs by about 1 eV)."]}, "run_times": {"relaxation_and_ground_state": ["The learned potential PET-OMat, first guess at the structure, which DFT may not use (12 atoms): 10 s on 4 vCPUs (AMD EPYC).", "r²SCAN single point, 17 runs (12 atoms): from 10 s (240 k-points, light settings) to 25 s (240 k-points, spin-polarised, light settings) on 4 vCPUs (AMD EPYC), summing to 5.3 min.", "r²SCAN single point, 23 runs (spin-polarised): from 8 s (24 atoms, 120 k-points, light settings) to 20 s (12 atoms, 704 k-points) on 16 vCPUs (AMD EPYC), summing to 4.4 min.", "r²SCAN relaxation, 5 runs (spin-polarised): from 22 s (24 atoms, 144 k-points, 6 steps) to 42 s (24 atoms, 147 k-points, 9 steps) on 16 vCPUs (AMD EPYC), summing to 2.5 min.", "r²SCAN single point with band energies (12 atoms, 704 k-points, bands at 294 k-points, spin-polarised): 38 s on 16 vCPUs (AMD EPYC).", "Together these used 2.4 vCPU-hours."]}}